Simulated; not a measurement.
{"series": "dissociative adsorption, as the crystal changes (reaction: Si₂H₆(g) → SiH₃* + SiH₃*; face: (11-20); cover of the other sites: none; site: two bonded surface atoms)", "what_changes": "the crystal", "about": "These values are gathered from the members' own records, and the series may have further members that aren't given here. A pair of members is compared in the methods that have both. The methods disagree on it if two put it in opposite orders, each by more than any stated margin, and it's otherwise too close to tell if one is within that margin. Signs are counted likewise. A percentage is null where the mean size is within the margin. Agreement between methods doesn't show that they're right.", "quantities": [{"quantity": "the reaction energy, in eV", "methods_and_checks": ["Plane-wave PAW DFT on slabs in VASP 6.6.1, with no zero-point terms. A learned potential proposed the structures, r²SCAN+rVV10 converged them, and any other method is a single point on those. This sort of step missed our check against measurements. Against 3 measured activation energies of hydrides' and HCl's sticking on Si(001) and Ge(001), with zero-point terms added and the lowest of our mechanisms for each, r²SCAN+rVV10 was off by 0.33 eV on average (98% of their mean size), and too low in each. On the same structures the error was 0.26 eV (77%) in HSE06-D3(BJ), 0.21 eV (62%) in rev-vdW-DF2, 0.19 eV (57%) in RPBE. An apparent activation energy of sticking is only a rough measure of the saddle's energy from the gas. These checks, and any counts of repeated searches, are from calculations in our DFT code, another code. On our DFT code's structures for 81 cases, VASP's barriers and energies differed from that code's by a mean 0.016 eV in r²SCAN+rVV10 (1.4% of their mean size), by 0.009 eV or less in HSE06-D3(BJ) and RPBE (under 1%), and by 0.031 eV in rev-vdW-DF2 (3%). In the 38 quickest of 64 cases that were repeated whole, r²SCAN+rVV10's values differed by a median 0.013 eV (1%). But three of those searches ended with another path or site, and had values up to fourfold, or 1.5 eV, apart. RPBE has no dispersion term, so can put a state that dispersion binds, as it does a large adsorbed molecule, far too high. The methods' agreement is therefore also counted without it."], "members": [{"member": "AlN, at two bonded surface atoms (bare Al and bare N)", "note": "Its own record lists a doubt.", "r²SCAN+rVV10": -2.26, "HSE06-D3(BJ)": -2.56, "rev-vdW-DF2": -2.15, "RPBE": -1.0}, {"member": "GaN, at two bonded surface atoms (bare Ga and bare N)", "r²SCAN+rVV10": -2.35, "HSE06-D3(BJ)": -2.5, "rev-vdW-DF2": -2.12, "RPBE": -0.97}], "agreement": {"margin": 0.03, "all methods but RPBE": {"on_each_member's_sign": {"agree": 2, "disagree": 0}, "on_each_pair's_order": {"agree": 0, "disagree": 1}}, "all methods": {"on_each_member's_sign": {"agree": 2, "disagree": 0}, "on_each_pair's_order": {"agree": 0, "disagree": 1}}, "HSE06-D3(BJ) against r²SCAN+rVV10": {"on_each_member's_sign": {"agree": 2, "disagree": 0}, "on_each_pair's_order": {"agree": 0, "disagree": 1}, "mean_difference": -0.225, "mean_absolute_difference_as_percent_of_the_mean_size": 9.8, "mean_absolute_difference_in_changes_between_members_as_percent_of_their_mean_size": 166.7}, "rev-vdW-DF2 against r²SCAN+rVV10": {"on_each_member's_sign": {"agree": 2, "disagree": 0}, "on_each_pair's_order": {"agree": 0, "disagree": 0, "too_close_to_tell": 1}, "mean_difference": 0.17, "mean_absolute_difference_as_percent_of_the_mean_size": 7.4, "mean_absolute_difference_in_changes_between_members_as_percent_of_their_mean_size": 133.3}, "RPBE against r²SCAN+rVV10": {"on_each_member's_sign": {"agree": 2, "disagree": 0}, "on_each_pair's_order": {"agree": 0, "disagree": 0, "too_close_to_tell": 1}, "mean_difference": 1.32, "mean_absolute_difference_as_percent_of_the_mean_size": 57.3, "mean_absolute_difference_in_changes_between_members_as_percent_of_their_mean_size": 133.3}}}]}